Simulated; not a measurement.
{"formula": "SbSeI", "space_group": "Pnma", "property": "a first look at the phonon spectrum and its stability", "method": {"name": "harmonic phonons in a learned potential, starting from the crystal as relaxed in r²SCAN+rVV10", "program": "the learned potential PET-OMat", "settings": {"potential": "PET-OMat"}, "run_in": "PET-OMat", "by_quantity": ["highest phonon at Γ without LO–TO splitting: PET-OMat, harmonic, on a structure that the potential relaxed and DFT didn't"], "in_general": "The potential, and not DFT, relaxes the crystal. Force constants come from moving each atom in a supercell. A potential has no electric fields or spins, so the LO–TO splitting is missing. In PET-MAD, 14 of 217 non-magnetic crystals known at room temperature have imaginary modes, and nine in ten of the stable ones' entropies lie within 8% of measured ones (CRC Handbook; Robie and Hemingway, 1995). The potential gives the forces, and no DFT is run. Our own scripts relax the crystal, and find the force constants and frequencies at the calculated wavevectors. phonopy interpolates, and the scripts sum over its modes.", "caveats": ["The potential has no electric fields, so a polar insulator's LO–TO splitting is missing, and the top of its spectrum may be too low. PET-OMat learned no dispersion forces, so the low modes that move whole layers, chains or molecules are unsure."]}, "notes": ["Dispersion: every mode's frequency in cm⁻¹ along three lines from Γ, in the reciprocal axes of the conventional cell, up to the wave that doubles the primitive cell. A point with * is interpolated."], "caution": "Some of these results are doubtful; see the notes after them.", "values": {"has_no_imaginary_phonon_by_a_learned_potential": null, "lowest_optical_phonon_at_Γ_(negative_if_imaginary)_by_a_learned_potential_in_cm⁻¹": -6, "highest_phonon_at_Γ_without_the_LO_shift_by_a_learned_potential_in_cm⁻¹": 211, "lowest_phonon_among_the_waves_that_double_the_cell_(negative_if_imaginary)_by_a_learned_potential_in_cm⁻¹": -6, "most_imaginary_phonon_(negative_or_0_if_there_is_none)_by_a_learned_potential_in_cm⁻¹": null, "top_of_the_phonon_spectrum_by_a_learned_potential_in_cm⁻¹": 211, "mean_phonon_frequency_by_a_learned_potential_in_cm⁻¹": null, "ratio_of_the_lowest_phonon_gap's_upper_edge_to_its_lower_(1_if_there_is_no_gap)_by_a_learned_potential": null, "zero-point_energy_by_a_learned_potential_in_meV_per_atom": null, "vibrational_entropy_at_298_K_by_a_learned_potential_in_J/(K·mol_of_atoms)": null, "harmonic_heat_capacity_at_298_K_by_a_learned_potential_in_J/(K·mol_of_atoms)": null}, "structure": {"cell": {"a": 8.835, "b": 4.141, "c": 10.497}, "sites": [["Sb", "4c", 0.1154, 0.25, 0.1293], ["Se", "4c", 0.3357, 0.25, 0.4537], ["I", "4c", 0.015, 0.25, 0.6741]], "relaxed_in": "r²SCAN+rVV10", "starting_structure": "a measured one from the Crystallography Open Database"}, "notes_on_the_results": {"notes": ["Harmonic phonons in the learned potential PET-OMat, which learned PBE, from moving each atom in a supercell at least 16 Å across. The potential itself relaxed the crystal, to 37.05 Å³ per atom (16% more than in r²SCAN+rVV10, with c 13% longer), and every value here is for that structure, which DFT didn't relax. The potential has no electric fields, so a polar insulator's LO–TO splitting is missing, and the top of its spectrum may be too low. PET-OMat learned no dispersion forces, so the low modes that move whole layers, chains or molecules are unsure.", "Structure as PET-OMat, and not DFT, relaxed it: {\"group\": \"Pnma\", \"cell\": {\"a\": 8.956, \"b\": 4.178, \"c\": 11.883}, \"sites\": [[\"Sb\", \"4c\", 0.0904, 0.25, 0.1252], [\"Se\", \"4c\", 0.3273, 0.25, 0.4753], [\"I\", \"4c\", 0.053, 0.25, 0.708]]} Neighbours: Sb has 3 Se (1 at 2.64 and 2 at 2.84 Å) and 2 I at 3.15 Å. Se has 3 Sb (1 at 2.64 and 2 at 2.84 Å). I has 2 Sb at 3.15 Å (83° apart). The shortest Sb–Sb distance is 3.98 Å.", "Stability: not settled. The lowest mode is 6i cm⁻¹ at q = (1/2, 0, 0). That is within the calculation's noise of zero. It has 43% of its kinetic energy on Sb, 34% on I and 23% on Se, and moves the atoms mostly along b. Sb moves furthest. Here q is in the reciprocal axes of the conventional cell.", "At Γ the optical modes are at 6i, 24, 25, 31, 35, 43, 48, 49, 50, 50, 51, 52, 54, 57, 64, 83, 92, 99, 101, 113, 117, 118, 119, 122, 123, 160, 172, 174, 177, 203, 204, 207 and 211 cm⁻¹. No mode elsewhere is higher.", "On the zone's boundary, where a wave doubles the cell, the lowest mode at each point is 6i cm⁻¹ at q = (1/2, 0, 0), 6i cm⁻¹ at q = (1/2, 0, 1/2), 3i cm⁻¹ at q = (0, 0, 1/2), 31 cm⁻¹ at q = (0, 1/2, 1/2), 31 cm⁻¹ at q = (0, 1/2, 0), 35 cm⁻¹ at q = (1/2, 1/2, 1/2) and 35 cm⁻¹ at q = (1/2, 1/2, 0).", "The following don't count as values, since they need every mode to be real, which is in doubt. With every imaginary mode, which is 0.3% of all, taken as a real one of the same size, the sums over the zone give a mean frequency of 95 cm⁻¹, a zero-point energy of 17.6 meV per atom, and at 298 K an entropy of 50.3 and a heat capacity of 24.4 J/(K·mol of atoms). The lowest gap in the spectrum runs from 184 to 202 cm⁻¹.", "Along (ζ, 0, 0), ζ = 0: 6i, 0 (×3), 24, 25, 31, 35, 43, 48, 49, 50, 50, 51, 52, 54, 57, 64, 83, 92, 99, 101, 113, 117, 118, 119, 122, 123, 160, 172, 174, 177, 203, 204, 207, 211; ζ = 1/4*: 6i, 4i, 5, 8, 23, 28, 29, 33, 44, 46, 48, 49, 49, 53, 54, 54, 58, 63, 83, 90, 102, 104, 113, 116, 118, 119, 122, 123, 162, 172, 174, 175, 203, 203, 209, 211; ζ = 1/3*: 6i, 5i, 11, 12, 22, 27, 29, 32, 45, 46, 48, 49, 49, 53, 54, 55, 59, 62, 84, 88, 104, 105, 113, 115, 118, 119, 122, 123, 163, 170, 174, 175, 203, 203, 210, 211; ζ = 1/2: 6i (×2), 18 (×2), 21 (×2), 31 (×2), 46 (×2), 47 (×2), 51 (×2), 56 (×2), 61 (×2), 86 (×2), 105 (×2), 114 (×2), 118 (×2), 123 (×2), 166 (×2), 175 (×2), 203 (×2), 211 (×2).", "Along (0, ζ, 0), ζ = 0: as above; ζ = 1/4: 13, 27, 31, 32, 34, 39, 42, 44 (×2), 45, 49, 51, 70, 70, 75, 76, 80, 80, 93, 96, 96, 98, 103, 104, 131, 134, 137, 138, 149 (×2), 150, 177, 202 (×2), 206, 207; ζ = 1/2: 31 (×2), 38 (×2), 43 (×2), 45 (×2), 51 (×2), 58 (×2), 63 (×2), 64 (×2), 74 (×2), 81 (×2), 102 (×2), 104 (×2), 127 (×2), 128 (×2), 142 (×2), 158 (×2), 203 (×2), 205 (×2).", "Along (0, 0, ζ), ζ = 0: as above; ζ = 1/4*: 5i, 1i, 6, 11, 20, 23, 34, 37, 44, 48, 48, 49, 50, 51, 52, 54, 59, 64, 83, 90, 104, 104, 112, 116, 118, 119, 122, 123, 161, 169, 176, 182, 203, 203, 208, 211; ζ = 1/2: 4i (×2), 10 (×2), 21 (×2), 37 (×2), 46 (×2), 48 (×2), 49 (×2), 53 (×2), 62 (×2), 86 (×2), 107 (×2), 114 (×2), 118 (×2), 123 (×2), 164 (×2), 183 (×2), 203 (×2), 210 (×2)."], "on_the_method": {"caveats": ["Stability: not settled.", "The following don't count as values, since they need every mode to be real, which is in doubt. With every imaginary mode, which is 0.3% of all, taken as a real one of the same size, the sums over the zone give a mean frequency of 95 cm⁻¹, a zero-point energy of 17.6 meV per atom, and at 298 K an entropy of 50.3 and a heat capacity of 24.4 J/(K·mol of atoms)."]}}, "run_times": {"this_calculation": ["The learned potential PET-OMat, relaxation, and finite-displacement phonons in a supercell (192 atoms, 72 displacements): 39 s on 4 vCPUs (Intel Xeon).", "phonopy, phonon spectrum and thermal properties from given force constants (12 atoms): 1 s on 4 vCPUs (AMD EPYC).", "phonopy, phonon dispersion from given force constants (12 atoms): 1 s on 4 vCPUs (AMD EPYC).", "Together these used 2.7 vCPU-minutes."]}}